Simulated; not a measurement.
{"formula": "Ag4Au3Sn", "space_group": "Immm", "property": "Mössbauer parameters", "of": {"nucleus": "119Sn"}, "method": {"name": "r²SCAN", "program": "dft", "known_error": "In our tests its isomer shifts missed 27 measured ones by 0.12 mm/s on average, and its splittings were typically a quarter off, and too large for tin(II)."}, "notes": ["The parameters are for atoms at rest. Velocities are for the γ ray of 23.87 keV. The splitting has the sign of eQVzz, for the excited level's tabulated quadrupole moment Q of −132 mb (Stone, IAEA, INDC(NDS)-0833, 2021).", "The isomer shift is against CaSnO₃ or SnO₂, from the density at the nucleus by a straight line that is fitted to the measured shifts of 27 sites. How well it ranks similar crystals hasn't been tested.", "Spin–orbit coupling is left out, which can move the gradients at and beside Au and Sn. In our tests it moved some heavy elements' by next to nothing, and Bi's in Bi₂Se₃ by over half."], "structure": {"cell": {"a": 4.899, "b": 4.901, "c": 12.159}, "sites": [["Ag", "4i", 0, 0, 0.2472], ["Ag", "4j", 0.5, 0, 0.1272], ["Au", "2a", 0, 0, 0], ["Au", "4j", 0.5, 0, 0.3716], ["Sn", "2c", 0.5, 0.5, 0]], "relaxed_in": "r²SCAN", "starting_structure": "a calculated one from the Alexandria database"}, "values": {"sites": {"Sn": {"isomer_shift_mm_per_s": 2.27, "quadrupole_splitting_mm_per_s": 0.51, "Vzz_1e21_V_per_m2": -5.69, "asymmetry": 0.73, "Vzz_axis": "along c (towards a neighbouring Ag)"}}}, "ground_state": {"method": "r²SCAN", "program": "dft", "energy_above_hull_meV_per_atom": 77, "magnetic_order": "none"}, "notes_on_the_results": {"notes": ["By Löwdin's projections, Sn's valence shell holds 1.69 s and 3.10 p electrons, of which the p orbital along the axis of Vzz holds 1.06 electrons, and the two across it 1.02 each on average. These counts move charge from anions to cations, so they compare only between sites with like neighbours, and to about 0.03 electron. In our tests an imbalance of under 0.2 electron followed the gradient poorly. In a few test crystals an s electron was worth about +3.6 mm/s of shift, and a p electron −0.4."]}, "run_times": {"this_property": ["r²SCAN single point with electric field gradients, 2 runs (8 atoms): 19 s (1,280 k-points) and 26 s (3,087 k-points) on 16 vCPUs (AMD EPYC).", "r²SCAN single point (8 atoms, 600 k-points): 31 s on 4 vCPUs (AMD EPYC).", "Together these used 14 vCPU-minutes."]}}